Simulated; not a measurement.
{"formula": "GeSi", "space_group": "F-43m", "property": "a dopant's or impurity's charge states, levels and formation energy", "of": {"defect": "Ga on Ge's site"}, "series": ["Guests on Ge's site in GeSi (F-43m)", "Ga on Ge's site in different crystals"], "results": {"r²SCAN": {"method": {"name": "r²SCAN supercell at one k-point, searched from several starting structures in PBEsol, corrected for its size, and set against HSE06's band edges, with the energies of the states that are stable or nearly so from a larger supercell of 128 atoms at four k-points", "program": "VASP 6.6.1 for the supercells and the alignment of the band edges, and our DFT code for the host's permittivities, gap in HSE06 and competing phases, with our own scripts for the search, the relaxations and the size correction", "known_error": "As it's run here, 23 levels of single acceptors were 0.20 eV from measured ones on average, or 48% of their mean depth, and mostly too deep. It gave no value for 1 more, which may be the harder ones. The tests of the method as it's run here weren't blind: the calculation, and our rules for which values count, were refined after results on those cases had been seen, though nothing was fitted to them. With earlier builds and no larger supercell, a blind test missed our pass mark on 15 acceptors, whose depths were 0.20 eV from measured ones on average (75% of the mean depth), and mostly too large. Formation energies were checked only for 8 interstitial 3d metals in Si, and were 0.43 eV (16%) from measured ones on average, and mostly too low.", "formation_energies": "They are VASP's, all raised by 0.01 eV, which is our DFT code's difference from it on single points at a charge of −1, each with its own elements. That is because VASP's PAW files here are lighter."}, "values": {"host_band_gap_in_HSE06_eV": 1.09, "stable_charges": [0, -1], "transition_levels": [{"charges": "0/-1", "rests_on": "a hydrogen-like model with r²SCAN's band mass", "above_valence_band_eV": 0.03, "below_conduction_band_eV": 1.06, "kind": "shallow acceptor"}], "formation_energy_with_fermi_level_at_valence_band_top_eV": {"0": 0.72, "-1": 0.76}, "formation_energy_with_fermi_level_in_mid_gap_eV": 0.21, "growth_for_these_energies": {"favours_the_defect": "most", "chemical_potentials_from_elements_at_0_K_eV": {"Ga": 0.0, "Ge": 0.0}, "in_equilibrium_with": ["the phases into which the crystal would decompose, in its place", "elemental Ga", "elemental Ge"]}}, "bader_charges": {"method": "Bader's partition of r²SCAN's density in our DFT code, on VASP's structures and spins, in units of e. They are usually much smaller than formal charges.", "by_the_cell's_charge": {"−1": {"atom_that_it_replaces": -0.34, "nearest_neighbours": [{"element": "Si", "count": 4, "mean_charge": 0.26, "in_the_perfect_crystal": 0.34}]}}}, "second_code": {"method": "Our DFT code repeated the stable states in r²SCAN as single points on VASP's structures and spins, with its own PAW files and its own energies of the elements. It then searched each for a lower electronic state, with the spin free and the atoms held. The structures, the band edges, any change in a larger supercell and any hydrogen-like estimate are taken from the first calculation, so those aren't checked.", "formation_energy_from_the_elements_in_mid_gap": {"VASP_eV": 0.2, "dft_eV": 0.21, "difference_as_percent": 5.5}, "search_by_charge": {"−1": "It found no state more than 0.05 eV lower."}}}, "HSE06": {"method": {"name": "HSE06 supercell at one k-point, with the atoms relaxed from where r²SCAN left them after a search in PBEsol, and corrected for its size, with r²SCAN's changes of energy in a larger supercell of 128 atoms at four k-points", "program": "Our DFT code, after the semilocal runs in VASP 6.6.1, with our own scripts for the search, the relaxations and the size correction", "known_error": "As it's run here, 22 levels of single acceptors were 0.12 eV from measured ones on average, or 29% of their mean depth. It gave no value for 2 more, which may be the harder ones. The tests of the method as it's run here weren't blind: the calculation, and our rules for which values count, were refined after results on those cases had been seen, though nothing was fitted to them."}, "values": {"host_band_gap_eV": 1.09, "stable_charges": [0, -1], "transition_levels": [{"charges": "0/-1", "below_conduction_band_eV": 0.97, "doubt": "Its hole may be widely spread, which in so small a cell makes it too deep"}]}}, "DD-RSH-CAM": {"method": {"name": "DD-RSH-CAM supercell at one k-point, with the atoms relaxed from where r²SCAN left them after a search in PBEsol, and corrected for its size, with r²SCAN's changes of energy in a larger supercell of 128 atoms at four k-points", "program": "Our DFT code, after the semilocal runs in VASP 6.6.1, with our own scripts for the search, the relaxations and the size correction", "known_error": "As it's run here, 20 levels of single acceptors were 0.53 eV from measured ones on average, or 122% of their mean depth, and mostly too deep. We count that as a miss. It gave no value for 4 more, which may be the harder ones. The tests of the method as it's run here weren't blind: the calculation, and our rules for which values count, were refined after results on those cases had been seen, though nothing was fitted to them."}, "values": {"host_band_gap_eV": 1.01, "stable_charges": [0, -1], "transition_levels": [{"charges": "0/-1", "below_conduction_band_eV": 0.83, "doubt": "Its hole may be widely spread, which in so small a cell makes it too deep"}]}}}, "formation_energy_from_the_elements_in_mid_gap": {"about": "The guest comes from its element at 0 K, and any atom that it replaces returns to its own, so no compound limits their chemical potentials. The Fermi level is in the middle of HSE06's gap, and each method has its own lowest charge there. The elements have r²SCAN's structures and magnetic orders in each method, but for weak moments and moves worth under 0.05 eV, and any change that r²SCAN found in a larger supercell is added in each. Unless it's noted otherwise, the r²SCAN and rev-vdW-DF2 values are VASP's, shifted by our DFT code's difference from it on single points in r²SCAN. The HSE06 value comes from the same code and supercells as its levels, with no dispersion forces. The rev-vdW-DF2 value comes from single points in VASP on r²SCAN's structures and spins, at each charge within 0.5 eV of the lowest in r²SCAN. HSE06's and rev-vdW-DF2's formation energies haven't been checked against measurements.", "r²SCAN": {"program": "VASP, shifted towards our DFT code", "charge": -1, "energy_eV": 0.21}, "HSE06": {"program": "our DFT code", "charge": -1, "energy_eV": 0.26, "by_charge_with_fermi_level_at_valence_band_top_eV": {"−1": 0.81}}, "rev-vdW-DF2": {"program": "VASP, shifted towards our DFT code", "charge": -1, "energy_eV": 0.2}}, "explaining_quantities": {"about": "These are for the first supercell, and the charges that came out stable, except those whose energy is only an estimate. Each functional relaxes from the last one's structure, and stops once it's predicted to gain under 8 meV more (16 in r²SCAN, after its first step), so distances may be a few hundredths of an Å off its own minimum, or still the last one's. One k-point can split bonds that should be equal, by as much as 6% for a soft centre in a narrow gap, and so a splitting of that size doesn't show a real distortion. A guest's move off its site may be false too. Orbitals are Kohn–Sham ones at the supercell's one k-point, which misses the band edges, and count from that functional's own valence-band top with no correction for the cell's charge, so they aren't transition levels. The nearest atoms needn't all be bonded.", "host_band_edges_on_r²SCAN's_structure_with_the_mean_potentials_aligned": {"r²SCAN": {"valence_band_top_eV": 0.0, "conduction_band_bottom_eV": 0.78}, "HSE06": {"valence_band_top_eV": -0.21, "conduction_band_bottom_eV": 0.89}}, "host_static_permittivity_in_r²SCAN_principal_values": [13.0, 13.0, 13.0], "r²SCAN": {"moments_and_shares": "within VASP's atomic spheres", "nearest_atoms_of_the_replaced_atom_Å": {"Si": [2.4, 2.4, 2.41, 2.4]}, "by_charge": {"-1": {"no_atom_moved_in_this_functional": true, "nearest_atoms_Å": {"Si": [2.37, 2.37, 2.38, 2.38]}, "guest_off_its_site_Å": 0.02, "largest_move_of_a_host_atom_Å": 0.04, "the_cell's_moment_μB": 0, "highest_filled_orbital": {"eV": -0.05, "percent_on_the_guest": 5}, "lowest_empty_orbital": {"eV": 1.24, "percent_on_the_guest": 1}}}}, "HSE06": {"moments_and_shares": "Hirshfeld's and Voronoi's, in our DFT code", "nearest_atoms_of_the_replaced_atom_Å": {"Si": [2.4, 2.4, 2.41, 2.4]}, "by_charge": {"0": {"no_atom_moved_in_this_functional": true, "nearest_atoms_Å": {"Si": [2.37, 2.37, 2.4, 2.4]}, "guest_off_its_site_Å": 0.0, "largest_move_of_a_host_atom_Å": 0.04, "the_cell's_moment_μB": 1, "moment_on_the_guest_μB": 0.05, "highest_filled_orbital": {"percent_on_the_guest": 4}, "lowest_empty_orbital": {"eV": 0.19, "percent_on_the_guest": 5}}, "-1": {"no_atom_moved_in_this_functional": true, "nearest_atoms_Å": {"Si": [2.37, 2.37, 2.38, 2.38]}, "guest_off_its_site_Å": 0.02, "largest_move_of_a_host_atom_Å": 0.04, "the_cell's_moment_μB": 0, "highest_filled_orbital": {"eV": -0.13, "percent_on_the_guest": 4}, "lowest_empty_orbital": {"eV": 1.58, "percent_on_the_guest": 1}}}}, "DD-RSH-CAM": {"moments_and_shares": "Hirshfeld's and Voronoi's, in our DFT code", "nearest_atoms_of_the_replaced_atom_Å": {"Si": [2.4, 2.4, 2.41, 2.4]}, "by_charge": {"0": {"nearest_atoms_Å": {"Si": [2.38, 2.38, 2.41, 2.41]}, "guest_off_its_site_Å": 0.0, "largest_move_of_a_host_atom_Å": 0.03, "the_cell's_moment_μB": 1, "moment_on_the_guest_μB": 0.05, "highest_filled_orbital": {"eV": -0.09, "percent_on_the_guest": 4}, "lowest_empty_orbital": {"eV": 0.29, "percent_on_the_guest": 5}}, "-1": {"no_atom_moved_in_this_functional": true, "nearest_atoms_Å": {"Si": [2.37, 2.37, 2.38, 2.38]}, "guest_off_its_site_Å": 0.02, "largest_move_of_a_host_atom_Å": 0.04, "the_cell's_moment_μB": 0, "highest_filled_orbital": {"eV": -0.11, "percent_on_the_guest": 4}, "lowest_empty_orbital": {"eV": 1.48, "percent_on_the_guest": 1}}}}}, "structure": {"host": {"relaxed_in": "r²SCAN", "relaxed_by": "our DFT code", "cell": {"a": 5.547}, "sites": [["Ge", "4a", 0, 0, 0], ["Si", "4c", 0.25, 0.25, 0.25]], "starting_structure": "a calculated one from the Materials Project"}, "defect_in_r²SCAN": {"supercell_vectors_Å": [[-8.32, 0.0, 8.32], [0.0, 8.32, 8.32], [-8.32, 8.32, 0.0]], "the_16_nearest_atoms_from_the_guest_by_charge_Å": {"-1": [["Si", 1.38, -1.35, -1.38], ["Si", -1.39, -1.35, 1.38], ["Si", 1.36, 1.4, 1.36], ["Si", -1.37, 1.39, -1.36], ["Ge", 2.77, -2.75, -0.03], ["Ge", -0.03, -2.75, 2.77], ["Ge", 2.76, 0.04, 2.76], ["Ge", 0.02, -2.75, -2.77], ["Ge", -2.77, -2.75, 0.02], ["Ge", -2.77, 0.04, -2.76], ["Ge", 2.77, 0.0, -2.78], ["Ge", -0.02, 2.78, -2.77], ["Ge", 2.77, 2.78, 0.01], ["Ge", 0.01, 2.78, 2.77], ["Ge", -2.78, 0.0, 2.77], ["Ge", -2.77, 2.78, -0.02]]}}}, "notes": {"on all the methods": ["Charges from +1 to −1 were calculated, in a supercell of 54 atoms whose images lie 11.8 Å apart. There, at one mean-value k-point, away from Γ, VASP relaxed twelve defect structures with PBEsol, and then, with r²SCAN, the best at each charge that the defect held. A relaxation stops, often at its first step in the second functional, once it is predicted to gain under 4 meV more in the first or 8 meV in the second (16 after its first step), and that gain is counted. One that runs out of steps may have up to 50 meV left. The size correction (after Kumagai and Oba) uses a static permittivity of 13.0. Of the structures in PBEsol, 4 began from random distortions, at a charge of −1. Where PBEsol left other forms near the best there, the lowest few were relaxed in r²SCAN too. That stage found no clearly lower state that is counted.", "Only the nearest neighbours are listed, so longer bonds may be left out.", "Every value leaves out spin–orbit coupling, which in r²SCAN narrows the host's gap by 0.06 eV (7%).", "The host was relaxed with its symmetry kept. On a coarser k-mesh that both codes took, VASP's gap with the supercell's PAW files differs from our DFT code's in HSE06 by +0.009 eV (+0.9%), and in DD-RSH-CAM by +0.058 eV (+5.8%). The conduction-band bottom is set by our DFT code's gap, so depths below it from VASP's cells would change by as much against VASP's own.", "DD-RSH-CAM's share of exact exchange comes from the electronic permittivity in r²SCAN, and wasn't made self-consistent. Fitted to the screening in the random-phase approximation on r²SCAN's bands, its inverse range is 1.22 Å⁻¹.", "The search can still miss a lower structure. In 91 settled defects of a random sample, twelve further random starting structures at each charge that they held lowered the least energy at some Fermi level by over 0.1 eV in 11, in r²SCAN's first supercell. The median of those falls was 0.4 eV (17% of the gap), and the largest 1.9 eV. Counting unstable charges too, 27 of 424 states fell by over 0.1 eV. This record's values include no such further random structures.", "To scale any error here, 0.1 eV is 9.1% of this crystal's gap in HSE06. The tests and other runs of ours that the methods' notes cite mostly used earlier builds of the programs."], "on r²SCAN": ["Aligned by the mean electrostatic potential, HSE06's valence-band top lies 0.21 eV below r²SCAN's, and its conduction-band bottom 0.11 eV above r²SCAN's, whose gap is 0.78 eV with the supercell's settings. Unless it is said below, a deep level stays put while those edges move, so its depth changes by that edge's shift.", "With r²SCAN, VASP also relaxed the states that are stable or nearly so in a larger supercell, of 128 atoms whose images lie 15.7 Å apart, and corrected them likewise. That changed their energies by 0.00 eV at −1. In that cell they and the perfect crystal were last relaxed with four k-points in place of one, which by itself changed their energies by up to 0.01 eV. The results include those changes, while the structures are the first cell's. Any other charge takes the change of the nearest one that was repeated. Counting from the valence-band top, the first cell alone gave (0/−1) shallow, about 0.032 eV from the valence-band top by a hydrogen-like model.", "The level (0/−1) is shallow: no deeper state of its hole was found by a search that began in PBEsol, and a hydrogen-like model with a calculated band mass of 0.4 free-electron masses binds it by roughly 0.032 eV.", "At a charge of −1, it has 4 Si at 2.38 Å, where Ge had 4 Si at 2.40 Å.", "These energies put the crystal 14 meV per atom above its competing phases of other formulas, which is within the functional's error, so it is taken as level with them, which narrows the chemical potentials' range or fixes them.", "With the Fermi level less than 0.34 eV below the conduction-band bottom its energy is below zero, so it would form until it had pushed the Fermi level back.", "The chemical potentials rest on energies at 0 K in r²SCAN, by our DFT code, of the elements, the host and any competing phases, each relaxed within its symmetry and searched for lower magnetic states in small cells. Those phases were picked from lists of known and predicted crystals by earlier calculations and learned potentials' estimates, so one may have been missed. Unmeasured cells that seem to be only the host with a little of the guest weren't counted."], "on HSE06": ["Our DFT code then relaxed the perfect cell and two of the defect's structures in HSE06, on the same lattice. The perfect cell's atoms hardly moved. The valence-band top is the perfect cell's highest level, moved by HSE06's step from its k-point to the true top, and the gap of 1.1 eV is HSE06's by our DFT code.", "A carrier is widely spread in the hybrid. In so small a cell such a hole's exchange with itself and the size correction tend to make its level too deep, and it may really be shallow.", "At each structure's end our DFT code searched for a lower electronic state, with the net spin free. The atoms were held in that search, so it can miss a state that is lower only once they have moved. For the states that count it found none more than 0.03 eV lower.", "With r²SCAN, VASP also relaxed the states that are stable or nearly so in a larger supercell, of 128 atoms whose images lie 15.7 Å apart, and corrected them likewise. That changed their energies by 0.00 eV at −1. In that cell they and the perfect crystal were last relaxed with four k-points in place of one, which by itself changed their energies by up to 0.01 eV. HSE06 wasn't run in that cell, and its energies at those charges are given the same changes. Any other charge takes the change of the nearest one that was repeated.", "As the Fermi level rises through the gap, the defect's charge goes from 0 to −1. (0/−1) lies 0.12 eV above the valence-band top and 0.97 eV below the conduction-band bottom. No positive state was found to be stable in the gap.", "Counting from the valence-band top, the study from r²SCAN's energies, in the same gap, has (0/−1) shallow, about 0.032 eV from the valence-band top by a hydrogen-like model.", "At a charge of −1, it has 4 Si at 2.38 Å, where Ge had 4 Si at 2.40 Å. At a charge of 0, with one unpaired electron, it has 4 Si at 2.38 Å, where Ge had 4 Si at 2.40 Å.", "The defect's own relaxation in HSE06 gained 0.00 eV at 0 and 0.00 eV at −1. At a charge of 0 a carrier has a wide orbital, which in so small a cell gains up to 0.11 eV too much by exchange with itself, so it may be bound that much less."], "on DD-RSH-CAM": ["Our DFT code then relaxed the perfect cell and two of the defect's structures in DD-RSH-CAM, on the same lattice. The perfect cell's atoms hardly moved. The valence-band top is the perfect cell's highest level, moved by DD-RSH-CAM's step from its k-point to the true top, and the gap of 1.0 eV is DD-RSH-CAM's by our DFT code. DD-RSH-CAM's share of exact exchange falls from 100% at short range to 8% at long range, which is the inverse of the crystal's electronic permittivity, and is half way between at 0.4 Å.", "A carrier is widely spread in the hybrid. In so small a cell such a hole's exchange with itself and the size correction tend to make its level too deep, and it may really be shallow.", "At each structure's end our DFT code searched for a lower electronic state, with the net spin free. The atoms were held in that search, so it can miss a state that is lower only once they have moved. For the states that count it found none more than 0.03 eV lower.", "With r²SCAN, VASP also relaxed the states that are stable or nearly so in a larger supercell, of 128 atoms whose images lie 15.7 Å apart, and corrected them likewise. That changed their energies by 0.00 eV at −1. In that cell they and the perfect crystal were last relaxed with four k-points in place of one, which by itself changed their energies by up to 0.01 eV. DD-RSH-CAM wasn't run in that cell, and its energies at those charges are given the same changes. Any other charge takes the change of the nearest one that was repeated.", "As the Fermi level rises through the gap, the defect's charge goes from 0 to −1. (0/−1) lies 0.18 eV above the valence-band top and 0.83 eV below the conduction-band bottom. No positive state was found to be stable in the gap.", "Counting from the valence-band top, the study from r²SCAN's energies, in HSE06's gap of 1.1 eV, has (0/−1) shallow, about 0.032 eV from the valence-band top by a hydrogen-like model.", "At a charge of −1, it has 4 Si at 2.38 Å, where Ge had 4 Si at 2.40 Å. At a charge of 0, with one unpaired electron, it has 4 Si at 2.38 to 2.41 Å, where Ge had 4 Si at 2.40 Å.", "The defect's own relaxation in DD-RSH-CAM gained 0.00 eV at 0 and 0.00 eV at −1. At a charge of 0 a carrier has a wide orbital, which in so small a cell gains up to 0.14 eV too much by exchange with itself, so it may be bound that much less.", "The following capture's numbers are only for information, and aren't settled, since a carrier has a wide orbital, which so small a cell confines. At a charge of 0 the defect can capture an electron from the conduction-band bottom, which frees 0.83 eV. The atoms then move, by 0.6 amu^½ Å in mass-weighted distance, and give 0.05 eV to phonons, so the emission peaks at 0.77 eV. They relax too little within the cell for the phonons' energy to be told from noise, but by a classical estimate the band is 0.13 eV wide at half its height at 300 K. As it came, that energy is 48 meV, for a Huang–Rhys factor of 1.1, which is only for information. The two states' parabolas cross 2.7 eV up, which is the classical barrier to capture without light. Any error in DD-RSH-CAM's gap passes into these energies."]}, "run_times": ["HSE06 single point, with a search for lower states, in our DFT code (54 atoms): 113 s on 8 vCPUs (AMD EPYC).", "HSE06 relaxation, with a search for lower states, in our DFT code (54 atoms): 66 s on 8 vCPUs (AMD EPYC).", "HSE06 band edges of the host in our DFT code (2 atoms): 5 s on 16 vCPUs (AMD EPYC).", "HSE06 relaxation, with a search for lower states, in our DFT code (54 atoms): 17 s on one H200.", "HSE06 relaxation, with a search for lower states, in our DFT code (54 atoms): 14 s on one H100.", "DD-RSH-CAM single point, with a search for lower states, in our DFT code (54 atoms): 104 s on 8 vCPUs (AMD EPYC).", "DD-RSH-CAM relaxation, with a search for lower states, in our DFT code (54 atoms): 64 s on 8 vCPUs (AMD EPYC).", "DD-RSH-CAM band edges of the host in our DFT code (2 atoms): 7 s on 16 vCPUs (AMD EPYC).", "DD-RSH-CAM relaxation, with a search for lower states, in our DFT code, 2 runs (54 atoms): 16 to 23 s each on one H100.", "DD-RSH-CAM single point, with a search for lower states, in our DFT code (54 atoms): 13 s on one H200.", "HSE06 single point of a reference in our DFT code, 2 runs (2 to 4 atoms): 16 to 23 s each on 8 vCPUs (AMD EPYC).", "r²SCAN single point, with a search for lower states, in our DFT code, 2 runs (54 atoms): 35 to 52 s each on 8 vCPUs (AMD EPYC).", "r²SCAN single point of a reference in our DFT code, 2 runs (2 to 4 atoms): 4 to 6 s each on 8 vCPUs (AMD EPYC)."]}